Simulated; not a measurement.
{"material": "amorphous Ge₃₂As₇Se₆₁", "nominal_atomic_percent": {"As": 7.0, "Ge": 32.0, "Se": 61.0}, "how_its_cells_were_made": "A learned potential (a NEP) cooled 6 melts of about 100 atoms (starting temperature 1200 K) at 0.7 K/ps, under 0.3 GPa, and another, PET-MAD, annealed them. VASP, in r²SCAN+rVV10 without spin, then relaxed each glass's atoms and volume at 0 K. The melts were cooled under a load, which was chosen to bring six trial glasses near their measured densities. So fast a quench leaves more disorder than a real glass has, and the composition may really crystallise or unmix.", "cell": "Number 3 of 6. One cell's values scatter about the glass's.", "atoms_in_the_cell": {"As": 6, "Ge": 32, "Se": 61}, "structure": {"method": "A learned potential's quench, last relaxed in r²SCAN+rVV10 by our DFT code.", "cubic_cell_side_angstrom": 14.413, "positions_angstrom": {"As": [[13.43, 12.28, 8.98], [14.06, 11.06, 2.63], [9.07, 1.24, 8.17], [10.28, 13.95, 14.07], [9.49, 7.25, 5.06], [13.72, 3.81, 6.58]], "Ge": [[3.93, 11.53, 1.31], [13.05, 1.86, 13.7], [8.72, 2.12, 2.0], [4.25, 5.51, 0.37], [9.57, 8.98, 1.41], [5.98, 9.99, 7.47], [8.92, 7.31, 8.67], [5.54, 4.03, 7.17], [3.81, 7.8, 13.88], [8.18, 9.39, 4.82], [12.86, 13.04, 5.63], [7.99, 2.58, 4.91], [2.69, 3.64, 5.99], [4.49, 12.33, 9.4], [10.05, 8.34, 12.11], [2.15, 7.74, 12.06], [9.68, 1.7, 12.99], [7.35, 6.73, 13.98], [0.96, 4.87, 14.14], [6.42, 13.86, 0.24], [5.71, 8.36, 2.26], [11.64, 7.76, 3.95], [11.59, 1.15, 7.8], [5.84, 0.51, 7.86], [1.23, 12.7, 3.59], [1.05, 13.75, 0.37], [13.5, 9.51, 11.14], [2.23, 5.95, 3.14], [14.24, 7.07, 5.46], [6.61, 5.85, 10.2], [7.22, 14.29, 11.01], [2.17, 9.75, 9.02]], "Se": [[0.96, 5.66, 11.9], [9.46, 3.41, 0.2], [5.84, 8.93, 4.6], [0.8, 12.85, 5.9], [3.03, 9.28, 1.27], [11.65, 11.95, 7.37], [8.96, 5.17, 9.54], [3.9, 5.62, 6.5], [3.3, 7.9, 10.04], [2.9, 3.58, 0.09], [5.45, 3.73, 9.47], [14.37, 5.96, 7.54], [9.3, 6.22, 12.81], [8.27, 0.47, 6.01], [11.66, 2.3, 11.82], [9.15, 9.22, 10.14], [4.88, 0.09, 10.48], [1.22, 2.55, 7.46], [2.97, 9.81, 6.92], [0.86, 9.61, 12.72], [1.02, 6.71, 1.22], [12.29, 7.65, 12.0], [6.65, 7.36, 7.99], [4.62, 2.14, 5.97], [10.6, 7.83, 7.09], [13.19, 0.26, 9.31], [4.62, 5.85, 2.73], [4.61, 12.97, 7.12], [7.66, 4.49, 6.22], [6.58, 2.17, 3.02], [14.26, 9.13, 8.93], [1.08, 0.4, 2.47], [13.42, 3.84, 0.53], [5.98, 8.47, 13.1], [12.91, 5.74, 4.02], [8.33, 10.79, 6.67], [7.54, 12.75, 12.71], [13.99, 11.89, 0.4], [0.62, 0.78, 12.94], [3.19, 12.98, 14.01], [8.45, 13.5, 9.09], [12.02, 3.48, 8.23], [8.12, 7.06, 1.86], [12.0, 0.62, 0.99], [8.8, 14.13, 1.54], [6.26, 11.59, 1.29], [1.57, 3.79, 3.88], [7.85, 2.11, 11.52], [12.31, 11.57, 11.05], [13.07, 9.13, 5.31], [11.77, 8.22, 1.62], [3.47, 11.96, 3.59], [6.25, 4.65, 13.94], [10.0, 3.05, 3.73], [2.34, 11.82, 10.24], [9.37, 10.0, 13.7], [2.0, 7.7, 4.66], [12.14, 12.23, 3.53], [12.16, 0.89, 5.51], [9.05, 10.65, 2.96], [6.15, 10.8, 9.89]]}}, "density": {"method": "The volume that VASP's r²SCAN+rVV10 gave after the learned potential's quench.", "known_error": "It was about 4% under the measured density in 32 chalcogenide glasses and films.", "g_per_cm3": 4.21}, "thermal_conductivity": {"method": "Calculated by the harmonic theory of Allen and Feldman, in r²SCAN+rVV10 without spin, by our plane-wave PAW DFT code. That relaxed the cell's atoms again at its volume, to 0.003 eV/Å, and found its force constants by perturbation theory, at 300 eV and Γ. They were interpolated to 4×4×4 wavevectors, with the long-ranged forces of the Born charges. A mode's diffusivity sums its couplings to the others by the heat flux, and we gave that sum's delta function a Gaussian's standard deviation of 0.41 meV, which is four spacings of the lower half of the modes. The modes have Bose–Einstein statistics, and the structure is frozen at every temperature. Anharmonicity, the long free paths of sound waves, any electrons' heat and a film's interfaces are left out.", "known_error": "It usually reads low, and it failed its check on changes. For about 35 chalcogenide glasses and films at room temperature, it gave a median of about 0.75 of the measured value, and 0.6 to 1.15 for eight in ten. Most bulk selenides read about 0.7, as did Ge₂Sb₂Te₅, the best-measured film, while one laboratory's films and two Te-rich glasses mostly read high. It followed the changes among bulk Ge–Ga–Se glasses, but among like tellurides it did worse than assuming none. Other temperatures are unchecked, and many such glasses soften or crystallise below 600 K.", "at_300_k_w_per_m_k": 0.169, "along_x_y_and_z_at_300_k_w_per_m_k": [0.2, 0.128, 0.18], "by_temperature_w_per_m_k": {"100 K": 0.148, "150 K": 0.159, "200 K": 0.165, "250 K": 0.168, "300 K": 0.169, "400 K": 0.171, "500 K": 0.172, "600 K": 0.172}}, "dielectric_response": {"method": "Perturbation theory in r²SCAN+rVV10 by our DFT code, on one shifted k-point, with the ions' part from the harmonic modes at Γ. One soft mode can dominate that part in a cell.", "known_error": "These weren't checked against measurements, and defect levels in a quenched cell's gap can inflate them. In 99 chalcogenide cells the electronic constant was a median 6% above that of a method in VASP, and the static one 9%.", "electronic_dielectric_constant": 6.75, "static_dielectric_constant": 10.9, "mean_born_charges_e": {"As": 1.17, "Ge": 2.35, "Se": -1.35}}, "run_times": ["r²SCAN+rVV10 relaxation, perturbation theory with a field and Allen–Feldman sums in our DFT code (99 atoms): 944 s on 16 vCPUs (AMD EPYC)."]}